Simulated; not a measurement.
{"formula": "Rb2AgVS4", "space_group": "Fddd", "property": "each d shell's own U and V, and the gap and moments with them", "method": {"name": "linear response for U and V in r²SCAN, starting from the crystal as relaxed in r²SCAN+rVV10", "program": "dft", "settings": {"element": "V"}, "run_in": "r²SCAN+U+V", "as_run": ["The DFT code calculated U and V by linear response in r²SCAN, without spin and with no atom moved, and repeated that until they were self-consistent."], "by_quantity": ["band gap: r²SCAN with its own U and V"], "in_general": "U, the repulsion within a d shell, and V, that with the ligands' p shells, come from their occupations' response to shifted levels, self-consistently in r²SCAN, on the ground state's structure and magnetic order. A U belongs to its functional and orbitals, here the 2+ ions'. Gaps missed measured ones by 0.4 eV on average in chlorides, bromides and chalcogenides, and 1 in oxides. MnF₂'s is over 3 eV too narrow. The DFT code calculates the states, their responses and each U and V. Our own scripts take means, gaps and orbitals' shares from its outputs, and the middle of any V that it gives only as a range.", "caveats": ["U and V are calculated, but the orbitals on which they act were chosen here partly for giving gaps nearer to some measured ones, perhaps including this crystal's."]}, "notes": ["The DFT code calculated U and V by linear response in r²SCAN, without spin and with no atom moved, and repeated that until they were self-consistent.", "The d shell is full on Ag, which gets no U, since a full shell barely responds."], "values": {"mean_U_by_linear_response_in_r²SCAN_in_eV": 5.27, "mean_V_to_the_ligands_by_linear_response_in_r²SCAN_in_eV": 0.44, "band_gap_by_r²SCAN+U+V_in_eV": 1.97, "band_gap_by_r²SCAN+U_with_its_own_U_and_no_V_in_eV": 1.76, "largest_moment_of_an_atom_by_r²SCAN+U+V_in_μB": 0}, "structure": {"origin_choice": 2, "cell": {"a": 5.784, "b": 13.261, "c": 22.892}, "sites": [["Rb", "16g", 0.125, 0.125, 0.4439], ["Ag", "8a", 0.125, 0.125, 0.125], ["V", "8b", 0.125, 0.125, 0.625], ["S", "32h", 0.0796, 0.2773, 0.9309]], "relaxed_in": "r²SCAN+rVV10", "starting_structure": "a measured one from the Crystallography Open Database"}, "notes_on_the_results": {"notes": ["U: V 5.27 eV. V: V–S 0.44 eV at 2.17 Å.", "Raising the d levels of one V atom drives electrons out of its shell at 0.749 per eV with the potential held, and at 0.148 once the other electrons have responded. U is roughly the difference of those two rates' reciprocals.", "Occupations of the natural d orbitals, out of 1: V, 3.41 electrons, 0.45, 0.43 × 2, 0.20 × 2 of each spin.", "Band gap: U and V give 1.97 eV, the same U alone gives 1.76 eV, and plain r²SCAN gives 1.58 eV.", "Within 0.3 eV of the k-mesh's band edges, the valence band is 78% S p and 18% Ag d, and the conduction band 54% V d and 31% S p. Here d is counted on the 2+ ions' orbitals."]}, "run_times": {"this_calculation": ["r²SCAN+U+V self-consistent Hubbard parameters by DFPT with ground states and bands (16 atoms, 5 k-points, 5-point q-mesh): 2.9 min on 16 vCPUs (AMD EPYC)."]}}